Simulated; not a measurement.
{"material": "amorphous W₆₈Ta₂₁Si₁₁", "nominal_atomic_percent": {"Si": 11.0, "Ta": 21.0, "W": 68.0}, "how_its_cells_were_made": "The learned potential PET-MAD-S 1.6 cooled 6 melts of about 100 atoms (starting temperature 3600 to 3900 K) at 39 to 130 K/ps, with its pressure corrected to DFT's, to 45% of their starting temperature, and then to 300 K in a few ps. VASP, in r²SCAN at one k-point, without spin, then relaxed each glass's atoms and volume at 0 K. So fast a quench leaves more disorder than a real glass has, and the composition may really crystallise or unmix.", "cell": "Number 1 of 6. One cell's values scatter about the glass's.", "atoms_in_the_cell": {"Si": 11, "Ta": 20, "W": 66}, "structure": {"method": "A learned potential's quench, relaxed in r²SCAN by VASP.", "cubic_cell_side_angstrom": 11.674, "positions_angstrom": {"Si": [[2.12, 9.05, 1.22], [5.33, 5.92, 3.15], [7.46, 4.14, 6.77], [10.83, 2.73, 4.64], [10.58, 9.76, 8.96], [11.63, 4.99, 10.69], [3.36, 6.63, 1.56], [1.5, 8.87, 5.04], [9.37, 5.66, 6.38], [6.55, 1.03, 4.18], [9.23, 7.14, 2.75]], "Ta": [[5.73, 9.4, 8.67], [1.28, 11.54, 5.37], [4.16, 7.26, 7.86], [0.58, 2.22, 7.35], [7.7, 2.67, 9.02], [11.07, 8.51, 1.25], [10.81, 5.6, 1.41], [5.61, 11.45, 6.74], [2.06, 11.61, 0.84], [3.9, 5.22, 10.47], [1.7, 3.34, 9.7], [3.92, 0.86, 4.68], [4.76, 2.16, 9.17], [7.13, 11.3, 1.47], [1.08, 6.94, 3.1], [6.73, 8.19, 2.92], [9.11, 4.11, 11.48], [7.29, 5.81, 4.72], [9.43, 10.18, 11.22], [11.55, 5.35, 8.06]], "W": [[0.29, 2.57, 0.35], [7.21, 11.47, 9.82], [2.68, 10.39, 3.27], [10.64, 9.87, 6.34], [4.8, 5.4, 5.82], [1.96, 4.57, 0.86], [9.59, 0.53, 8.46], [4.81, 0.91, 2.03], [7.68, 5.09, 2.11], [9.89, 7.64, 7.7], [5.3, 3.42, 3.93], [3.0, 5.07, 3.62], [4.74, 4.13, 1.43], [7.24, 2.49, 1.95], [7.88, 1.26, 6.56], [2.73, 2.32, 2.54], [3.45, 9.87, 6.27], [8.61, 5.39, 9.03], [2.21, 6.62, 6.17], [10.79, 11.58, 1.25], [9.0, 1.36, 11.45], [4.71, 11.21, 10.92], [9.13, 0.76, 3.3], [0.6, 4.64, 5.58], [8.26, 8.46, 9.55], [8.0, 10.53, 4.69], [0.92, 8.4, 7.81], [1.34, 7.02, 0.09], [9.9, 2.96, 2.17], [2.35, 0.67, 9.87], [11.48, 0.4, 10.25], [6.51, 4.5, 10.99], [6.63, 9.16, 11.54], [5.68, 4.75, 8.36], [10.04, 5.17, 4.04], [7.17, 6.89, 7.32], [3.93, 7.88, 4.18], [10.31, 0.63, 5.75], [1.92, 6.56, 9.32], [4.6, 9.6, 1.51], [8.94, 9.6, 2.33], [0.65, 3.87, 3.01], [0.35, 1.02, 3.13], [3.12, 9.93, 8.93], [10.72, 7.42, 10.32], [10.53, 2.95, 9.52], [5.37, 2.64, 6.48], [6.05, 8.63, 5.77], [11.29, 7.25, 5.49], [0.93, 9.61, 10.66], [8.14, 3.08, 4.46], [9.8, 3.25, 6.94], [3.51, 2.31, 11.62], [8.42, 7.03, 0.2], [5.34, 10.41, 3.95], [11.12, 9.99, 3.82], [5.69, 6.79, 0.77], [0.77, 11.15, 7.91], [3.04, 4.32, 7.64], [8.14, 9.9, 7.34], [3.04, 1.08, 7.31], [3.76, 8.29, 10.93], [6.13, 6.93, 9.92], [8.79, 8.04, 5.15], [2.64, 3.09, 5.29], [6.2, 1.91, 11.41]]}}, "density": {"method": "The volume that VASP's r²SCAN gave after the learned potential's quench.", "known_error": "Against 31 measured amorphous metals it was 3% high on average, and its root-mean-square error in a change was 9%.", "g_per_cm3": 16.8}, "resistivity": {"method": "Calculated by the Kubo–Greenwood formula, in r²SCAN without spin, by our plane-wave PAW DFT code, at 500 eV on a shifted 3×3×3 mesh. The formula's delta function is broadened to a half-width of 0.1 eV at 1/e of its height. The conductivity is averaged over the axes. The structure is VASP's relaxed one, with no thermal motion, so the temperature enters only by the Fermi function. Spin–orbit coupling, localisation beyond the cell, and a real sample's impurities, voids and surfaces are left out.", "known_error": "It narrowly missed our bar on 93 measured amorphous metals with under 40% of Mn, Fe and Co. It was about 10% low on average, and the root-mean-square error of the logarithm was 26% (32% among films), against 53% for one constant. By a split made afterwards, the 71 that are based on transition metals give 21% against 28%, with 83% of clearly different pairs in the right order, where our bar is 85%. All ten that measure over 300 µΩ cm came out at 0.4 to 0.7 of that. Only one of the 93 held nitrogen, and none was a boride or phosphide of an early transition metal.", "at_300_k_microohm_cm": 157.0, "at_other_broadenings_microohm_cm": {"0.05 eV": 162.0, "0.2 eV": 153.0, "0.4 eV": 149.0}, "notes_on_the_results": {"cautions": ["Among the checked alloys that were calculated at 100 to 200 µΩ cm, one constant did as well as this method (22%), so a small difference from another such alloy may not be real."]}}, "density_of_states": {"method": "Our sums over the same levels, in r²SCAN without spin, by our plane-wave PAW DFT code, each broadened by exp(−x²/s²) with s = 0.15 eV, and counting both spins.", "known_error": "It wasn't checked against measurements. A measured Sommerfeld coefficient is larger than the bare one, by the electrons' coupling to vibrations and spins.", "at_the_fermi_level_per_ev_and_atom": 0.63}, "run_times": ["r²SCAN ground state and Kubo–Greenwood sums in our DFT code (97 atoms): 299 s on 16 vCPUs (AMD EPYC)."]}